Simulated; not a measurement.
{"formula": "La2B3C2", "space_group": "P2/m", "property": "magnetic moments under pressure", "method": {"name": "r²SCAN, from cells of slightly less and more volume with the shape and atoms relaxed, at 0 K", "program": "dft", "known_error": "In our tests of r²SCAN on three strongly magnetic metals, the net moment's fall with pressure was within 12% of the measured one in two of them, but three times too small in YFe₂, and in 29 crystals whose d ln m/d ln V was 1 or more, another meta-GGA found no magnetic order in half, and typically differed by a factor of two in the rest."}, "caution": "Some of these results are doubtful; see the notes after them.", "values": {"log_moment_slope_with_log_volume": null, "hydrostatic_bulk_modulus_GPa": 73.4}, "structure": {"cell": {"a": 3.887, "b": 3.874, "c": 7.253, "beta": 107.03}, "sites": [["La", "2m", 0.3133, 0, 0.7343], ["B", "1b", 0, 0.5, 0], ["B", "2n", 0.3039, 0.5, 0.4174], ["C", "2n", 0.1545, 0.5, 0.2058]], "relaxed_in": "r²SCAN", "starting_structure": "a calculated one from the Alexandria database"}, "ground_state": {"method": "r²SCAN", "program": "dft", "energy_above_hull_meV_per_atom": 35, "magnetic_order": "ferromagnetic"}, "notes_on_the_results": {"notes": ["With 2% less and more volume (steps of 0.02 in ln V), and the shape and atoms relaxed, in the same magnetic order, the pressure changes by +1.14 and −1.79 GPa, which is a bulk modulus of 73.4 GPa. Each 1% of volume changes a by 0.62%, b by 0.06% and c by 0.68%, and the angles too.", "The integral of the spin density's size, which is 0.10 μB per atom, changes by −29.55% when squeezed and by +6.67% when stretched. Those make no single slope, as where the spin state changes. The squeezed side alone gives a d ln m/d ln V of 14.78 and the stretched side 3.34, and neither counts as a result.", "The remaining notes are on the crystal's structure and ground state.", "DFT often gives a metal weak moments that the real one lacks, so this one's may not be real."]}, "run_times": {"this_property": ["r²SCAN relaxation in a fixed cell, 9 runs (7 atoms, 880 k-points, spin-polarised): from 28 s (3 steps) to 54 s (5 steps) on 16 vCPUs (Intel Xeon), summing to 6.0 min."]}}